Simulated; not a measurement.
{"series": "N, at the vacancy that O74 leaves in a stack of amorphous Al₂O₃ on amorphous InGa₃Zn₂O₈, and in stacks made from the same glass, by the channel's share of In among In and Ga", "what_changes": "the channel's share of In among In and Ga, and with it the glass's own bonds and built-in field, as it rearranged when its cations were replaced. So a change between members is partly an accident of this small cell, and needn't have the sign of the mean over a film", "about": "These values are gathered from the members' own records, and the series may have further members that aren't given here. A pair of members is compared in the methods that have both. The methods disagree on it if two put it in opposite orders, each by more than any stated margin, and it's otherwise too close to tell if one is within that margin. Signs are counted likewise. A percentage is null where the mean size is within the margin. Agreement between methods doesn't show that they're right.", "quantities": [{"quantity": "the binding energy against the free atoms or radicals, in eV, with the Fermi level at mid-gap in the material that each member names", "methods_and_checks": [{"for": ["25%: a vacancy of O, with amorphous InGa₃Zn₂O₈", "75%: a vacancy of O, with amorphous In₃GaZn₂O₈"], "about": "Plane-wave PAW DFT, with waves that fade out about a cutoff of 510 eV and end at 561, the one k-point (¼, ¼, ¼) and 0.01 eV of Gaussian smearing. The meta-GGA r²SCAN and the screened hybrid HSE06 each relaxed all the atoms, at a fixed lattice. The learned potential PET-MAD proposed the forms. Each defect is in its lowest held charge, and a group such as OH is whole unless a note says otherwise. A layer's band edges are calculated apart, in the same functional on a k-mesh, and lined up by the potential at its inner atoms. They are the bulk material's, and lack a thin layer's confinement, though a monolayer's are those of the lone sheet. A crystal's have r²SCAN's shift from spin–orbit coupling, which nothing else has, and a glass's lie in the tails of its bands. Against 10 measured activation energies of H₂'s reaction with dangling bonds and of the H's loss, with zero-point terms, HSE06 was 0.35 eV off on average (16% of their size). That missed our marks, but beat predicting no change between like cases. The others' mean misses were: HISS 0.36 eV (17%), r²SCAN 0.39 eV (18%). At the Si and Ge of a channel, its barriers counted from H₂ in the gas were on average 0.33 eV too low (21%), and its energies to free an H atom 0.48 eV too high (18%). Some of the measured barriers count from H₂ dissolved in the oxide, which could move that first error by 0.1 eV (6%) either way. Those are all in Si, SiGe, SiC or SiO₂, and no other material's, passivant's or step's energy was checked. r²SCAN's anharmonic X–H stretches were on average 2.6% from 12 measured ones, some of them on free surfaces. That failed our check, as it did no better between like cases than predicting no change. Against 10 measured levels of dangling bonds at Si and SiC under SiO₂, HSE06 was 0.58 eV off on average (28% of the gap). That failed our check, as it did no better between like cases than predicting no change. On Si its +1/0 levels were on average 0.31 eV too low (28%), and its 0/−1 levels 0.13 eV too high (12%). On SiC those of a C adatom over a second-layer C, which may not be the measured centre, were 2.01 eV too high (62%). Against 46 measured levels of main-group defects in bulk crystals, placed in the middle of such stacks' channels, HSE06 gave a value for 43, and was 0.13 eV off on average (7% of the gap). That missed our marks, but beat predicting no change between like cases. Against 24 measured levels of transition metals placed likewise, HSE06 was 0.18 eV off on average (13% of the gap). That passed our check. Against 9 measured levels in insulators, which are less surely assigned, HSE06 gave a value for 7, and was 0.54 eV off on average (8% of the insulator's calculated gap), mostly too low. That missed our marks, but beat predicting no change between like cases. Against 36 measured valence offsets at insulators, HSE06 was 0.73 eV off on average (36% of their size), mostly too low. That missed our marks, but beat predicting no change between like cases. HSE06's isotropic hyperfine couplings were a median of 22% from 9 measured ones. That missed our marks, but beat predicting no change between like cases."}, {"for": ["50%: a vacancy of O, with amorphous InGaZnO₄"], "about": "Plane-wave PAW DFT, with waves that fade out about a cutoff of 510 eV and end at 561, the one k-point (¼, ¼, ¼) and 0.01 eV of Gaussian smearing. The meta-GGA r²SCAN and the screened hybrid HSE06 each relaxed all the atoms, at a fixed lattice. The learned potential PET-MAD proposed the forms. Each defect is in its lowest held charge, and a group such as OH is whole unless a note says otherwise. A layer's band edges are calculated apart, in the same functional on a k-mesh, and lined up by the potential at its inner atoms. They are the bulk material's, and lack a thin layer's confinement, though a monolayer's are those of the lone sheet. A crystal's have r²SCAN's shift from spin–orbit coupling, which nothing else has, and a glass's lie in the tails of its bands. Against 10 measured activation energies of H₂'s reaction with dangling bonds and of the H's loss, with zero-point terms, HSE06 was 0.35 eV off on average (16% of their size). That missed our marks, but beat predicting no change between like cases. The others' mean misses were: HISS 0.36 eV (17%), r²SCAN 0.39 eV (18%). At the Si and Ge of a channel, its barriers counted from H₂ in the gas were on average 0.33 eV too low (21%), and its energies to free an H atom 0.48 eV too high (18%). Some of the measured barriers count from H₂ dissolved in the oxide, which could move that first error by 0.1 eV (6%) either way. Those are all in Si, SiGe, SiC or SiO₂, and no other material's, passivant's or step's energy was checked. r²SCAN's anharmonic X–H stretches were on average 2.6% from 12 measured ones, some of them on free surfaces. That failed our check, as it did no better between like cases than predicting no change. Against 10 measured levels of dangling bonds at Si and SiC under SiO₂, HSE06 was 0.58 eV off on average (28% of the gap). That failed our check, as it did no better between like cases than predicting no change. On Si its +1/0 levels were on average 0.31 eV too low (28%), and its 0/−1 levels 0.13 eV too high (12%). On SiC those of a C adatom over a second-layer C, which may not be the measured centre, were 2.01 eV too high (62%). Against 46 measured levels of main-group defects in bulk crystals, placed in the middle of such stacks' channels, HSE06 gave a value for 43, and was 0.13 eV off on average (7% of the gap). That missed our marks, but beat predicting no change between like cases. Against 24 measured levels of transition metals placed likewise, HSE06 was 0.18 eV off on average (13% of the gap). That passed our check. Against 9 measured levels in insulators, which are less surely assigned, HSE06 gave a value for 7, and was 0.54 eV off on average (8% of the insulator's calculated gap), mostly too low. That missed our marks, but beat predicting no change between like cases. Against 36 measured valence offsets at insulators, HSE06 was 0.73 eV off on average (36% of their size), mostly too low. That missed our marks, but beat predicting no change between like cases. HSE06's isotropic hyperfine couplings were a median of 22% from 9 measured ones. That missed our marks, but beat predicting no change between like cases. For amorphous Al₂O₃ on amorphous InGaZnO₄, the HSE06 barrier for holes from amorphous InGaZnO₄ into amorphous Al₂O₃, as a mean over its interfaces, is 1.21 eV (127%) under one laboratory's measurement, and has the opposite sign, so which side's band edge is the higher is probably wrong here."}], "members": [{"member": "25%: a vacancy of O, with amorphous InGa₃Zn₂O₈", "note": "At mid-gap HSE06 has the charge +2 when bare, and +5 with the passivant. In HSE06's charge +4 the passivant has left the vacancy's neighbours, and bonds only to O103. That charge's energies and levels are those of the open vacancy with the passivant beside it. In HSE06's charge +3 and +2 the passivated vacancy has moved or spread, by the test that the bare one has. Such a charge's energies and levels include that rearrangement. Bare: In charge +2 and +1 the atoms ended in different forms in HSE06 and r²SCAN, so part of their difference is one of structure. Bare: In HSE06's charge +2 the stack has rebonded well beyond the defect, and an atom over 5 Å away has moved by over 1 Å. Its energy and levels include that rearrangement. With the passivant: In HSE06 these atoms have left their sites in the clean stack, by up to 2.9 Å: in charge +5, N271 and Zn60; in charge +4, Zn60 and O83; in charge +3 and +2, N271 and O83. The energies and levels of such a charge include that rearrangement. With the passivant: In HSE06's charge +5 and +4 the stack has rebonded well beyond the defect, and an atom over 5 Å away has moved by over 1 Å. Its energy and levels include that rearrangement. With the passivant: In HSE06 the far atoms' potential fits the model of charge +5, +4 and +3 poorly, so its correction is less sure.", "HISS": 4.36, "r²SCAN": 3.3}, {"member": "50%: a vacancy of O, with amorphous InGaZnO₄", "note": "At mid-gap HSE06 has the charge +2 when bare, and +5 with the passivant. In HSE06's charge +4 and +3 the passivated vacancy has moved or spread, by the test that the bare one has. Such a charge's energies and levels include that rearrangement. Bare: In r²SCAN charge +2 lies 0.78 eV lower, by its relaxation alone, once the defect has moved to a site nearby, which isn't counted here. With the passivant: In HSE06 these atoms have left their sites in the clean stack, by up to 3.0 Å: in charge +5 and +4, Zn60, O81 and O140; in charge +3, N271 and O81; in charge +2 and +1, O81. The energies and levels of such a charge include that rearrangement. With the passivant: In HSE06's charge +5 and +4 the stack has rebonded well beyond the defect, and an atom over 5 Å away has moved by over 1 Å. Its energy and levels include that rearrangement. ", "r²SCAN": 3.03}, {"member": "75%: a vacancy of O, with amorphous In₃GaZn₂O₈", "note": "At mid-gap HSE06 has the charge +2 when bare, and +5 with the passivant. Bare: In HSE06's charge +2 every held start rebonded, so that the defect left the site at which it was made, or spread into the glass. A level to a charge that stayed includes that rearrangement, which needn't be undone when the carrier returns. With the passivant: In HSE06 these atoms have left their sites in the clean stack, by up to 3.0 Å: in charge +5, +4 and +3, In40 and O138; in charge +2, O138. The energies and levels of such a charge include that rearrangement. With the passivant: In charge +1 the atoms ended in different forms in HSE06 and r²SCAN, so part of their difference is one of structure. With the passivant: In HSE06's charge +5, +4 and +3 the stack has rebonded well beyond the defect, and an atom over 5 Å away has moved by over 1 Å. Its energy and levels include that rearrangement. With the passivant: In HSE06 the far atoms' potential fits the model of charge +5 poorly, so its correction is less sure.", "HISS": 4.16, "r²SCAN": 3.36}]}, {"quantity": "the energy that passivation takes up, in eV, with atoms exchanged with their elements and the Fermi level at mid-gap in the material that each member names", "methods_and_checks": [{"for": ["25%: a vacancy of O, with amorphous InGa₃Zn₂O₈", "75%: a vacancy of O, with amorphous In₃GaZn₂O₈"], "about": "Plane-wave PAW DFT, with waves that fade out about a cutoff of 510 eV and end at 561, the one k-point (¼, ¼, ¼) and 0.01 eV of Gaussian smearing. The meta-GGA r²SCAN and the screened hybrid HSE06 each relaxed all the atoms, at a fixed lattice. The learned potential PET-MAD proposed the forms. Each defect is in its lowest held charge, and a group such as OH is whole unless a note says otherwise. A layer's band edges are calculated apart, in the same functional on a k-mesh, and lined up by the potential at its inner atoms. They are the bulk material's, and lack a thin layer's confinement, though a monolayer's are those of the lone sheet. A crystal's have r²SCAN's shift from spin–orbit coupling, which nothing else has, and a glass's lie in the tails of its bands. Against 10 measured activation energies of H₂'s reaction with dangling bonds and of the H's loss, with zero-point terms, HSE06 was 0.35 eV off on average (16% of their size). That missed our marks, but beat predicting no change between like cases. The others' mean misses were: HISS 0.36 eV (17%), r²SCAN 0.39 eV (18%). At the Si and Ge of a channel, its barriers counted from H₂ in the gas were on average 0.33 eV too low (21%), and its energies to free an H atom 0.48 eV too high (18%). Some of the measured barriers count from H₂ dissolved in the oxide, which could move that first error by 0.1 eV (6%) either way. Those are all in Si, SiGe, SiC or SiO₂, and no other material's, passivant's or step's energy was checked. r²SCAN's anharmonic X–H stretches were on average 2.6% from 12 measured ones, some of them on free surfaces. That failed our check, as it did no better between like cases than predicting no change. Against 10 measured levels of dangling bonds at Si and SiC under SiO₂, HSE06 was 0.58 eV off on average (28% of the gap). That failed our check, as it did no better between like cases than predicting no change. On Si its +1/0 levels were on average 0.31 eV too low (28%), and its 0/−1 levels 0.13 eV too high (12%). On SiC those of a C adatom over a second-layer C, which may not be the measured centre, were 2.01 eV too high (62%). Against 46 measured levels of main-group defects in bulk crystals, placed in the middle of such stacks' channels, HSE06 gave a value for 43, and was 0.13 eV off on average (7% of the gap). That missed our marks, but beat predicting no change between like cases. Against 24 measured levels of transition metals placed likewise, HSE06 was 0.18 eV off on average (13% of the gap). That passed our check. Against 9 measured levels in insulators, which are less surely assigned, HSE06 gave a value for 7, and was 0.54 eV off on average (8% of the insulator's calculated gap), mostly too low. That missed our marks, but beat predicting no change between like cases. Against 36 measured valence offsets at insulators, HSE06 was 0.73 eV off on average (36% of their size), mostly too low. That missed our marks, but beat predicting no change between like cases. HSE06's isotropic hyperfine couplings were a median of 22% from 9 measured ones. That missed our marks, but beat predicting no change between like cases."}, {"for": ["50%: a vacancy of O, with amorphous InGaZnO₄"], "about": "Plane-wave PAW DFT, with waves that fade out about a cutoff of 510 eV and end at 561, the one k-point (¼, ¼, ¼) and 0.01 eV of Gaussian smearing. The meta-GGA r²SCAN and the screened hybrid HSE06 each relaxed all the atoms, at a fixed lattice. The learned potential PET-MAD proposed the forms. Each defect is in its lowest held charge, and a group such as OH is whole unless a note says otherwise. A layer's band edges are calculated apart, in the same functional on a k-mesh, and lined up by the potential at its inner atoms. They are the bulk material's, and lack a thin layer's confinement, though a monolayer's are those of the lone sheet. A crystal's have r²SCAN's shift from spin–orbit coupling, which nothing else has, and a glass's lie in the tails of its bands. Against 10 measured activation energies of H₂'s reaction with dangling bonds and of the H's loss, with zero-point terms, HSE06 was 0.35 eV off on average (16% of their size). That missed our marks, but beat predicting no change between like cases. The others' mean misses were: HISS 0.36 eV (17%), r²SCAN 0.39 eV (18%). At the Si and Ge of a channel, its barriers counted from H₂ in the gas were on average 0.33 eV too low (21%), and its energies to free an H atom 0.48 eV too high (18%). Some of the measured barriers count from H₂ dissolved in the oxide, which could move that first error by 0.1 eV (6%) either way. Those are all in Si, SiGe, SiC or SiO₂, and no other material's, passivant's or step's energy was checked. r²SCAN's anharmonic X–H stretches were on average 2.6% from 12 measured ones, some of them on free surfaces. That failed our check, as it did no better between like cases than predicting no change. Against 10 measured levels of dangling bonds at Si and SiC under SiO₂, HSE06 was 0.58 eV off on average (28% of the gap). That failed our check, as it did no better between like cases than predicting no change. On Si its +1/0 levels were on average 0.31 eV too low (28%), and its 0/−1 levels 0.13 eV too high (12%). On SiC those of a C adatom over a second-layer C, which may not be the measured centre, were 2.01 eV too high (62%). Against 46 measured levels of main-group defects in bulk crystals, placed in the middle of such stacks' channels, HSE06 gave a value for 43, and was 0.13 eV off on average (7% of the gap). That missed our marks, but beat predicting no change between like cases. Against 24 measured levels of transition metals placed likewise, HSE06 was 0.18 eV off on average (13% of the gap). That passed our check. Against 9 measured levels in insulators, which are less surely assigned, HSE06 gave a value for 7, and was 0.54 eV off on average (8% of the insulator's calculated gap), mostly too low. That missed our marks, but beat predicting no change between like cases. Against 36 measured valence offsets at insulators, HSE06 was 0.73 eV off on average (36% of their size), mostly too low. That missed our marks, but beat predicting no change between like cases. HSE06's isotropic hyperfine couplings were a median of 22% from 9 measured ones. That missed our marks, but beat predicting no change between like cases. For amorphous Al₂O₃ on amorphous InGaZnO₄, the HSE06 barrier for holes from amorphous InGaZnO₄ into amorphous Al₂O₃, as a mean over its interfaces, is 1.21 eV (127%) under one laboratory's measurement, and has the opposite sign, so which side's band edge is the higher is probably wrong here."}], "members": [{"member": "25%: a vacancy of O, with amorphous InGa₃Zn₂O₈", "note": "At mid-gap HSE06 has the charge +2 when bare, and +5 with the passivant. In HSE06's charge +4 the passivant has left the vacancy's neighbours, and bonds only to O103. That charge's energies and levels are those of the open vacancy with the passivant beside it. In HSE06's charge +3 and +2 the passivated vacancy has moved or spread, by the test that the bare one has. Such a charge's energies and levels include that rearrangement. Bare: In charge +2 and +1 the atoms ended in different forms in HSE06 and r²SCAN, so part of their difference is one of structure. Bare: In HSE06's charge +2 the stack has rebonded well beyond the defect, and an atom over 5 Å away has moved by over 1 Å. Its energy and levels include that rearrangement. With the passivant: In HSE06 these atoms have left their sites in the clean stack, by up to 2.9 Å: in charge +5, N271 and Zn60; in charge +4, Zn60 and O83; in charge +3 and +2, N271 and O83. The energies and levels of such a charge include that rearrangement. With the passivant: In HSE06's charge +5 and +4 the stack has rebonded well beyond the defect, and an atom over 5 Å away has moved by over 1 Å. Its energy and levels include that rearrangement. With the passivant: In HSE06 the far atoms' potential fits the model of charge +5, +4 and +3 poorly, so its correction is less sure.", "HISS": 0.33, "r²SCAN": 1.48}, {"member": "50%: a vacancy of O, with amorphous InGaZnO₄", "note": "At mid-gap HSE06 has the charge +2 when bare, and +5 with the passivant. In HSE06's charge +4 and +3 the passivated vacancy has moved or spread, by the test that the bare one has. Such a charge's energies and levels include that rearrangement. Bare: In r²SCAN charge +2 lies 0.78 eV lower, by its relaxation alone, once the defect has moved to a site nearby, which isn't counted here. With the passivant: In HSE06 these atoms have left their sites in the clean stack, by up to 3.0 Å: in charge +5 and +4, Zn60, O81 and O140; in charge +3, N271 and O81; in charge +2 and +1, O81. The energies and levels of such a charge include that rearrangement. With the passivant: In HSE06's charge +5 and +4 the stack has rebonded well beyond the defect, and an atom over 5 Å away has moved by over 1 Å. Its energy and levels include that rearrangement. ", "HISS": 0.3, "r²SCAN": 1.75}, {"member": "75%: a vacancy of O, with amorphous In₃GaZn₂O₈", "note": "At mid-gap HSE06 has the charge +2 when bare, and +5 with the passivant. Bare: In HSE06's charge +2 every held start rebonded, so that the defect left the site at which it was made, or spread into the glass. A level to a charge that stayed includes that rearrangement, which needn't be undone when the carrier returns. With the passivant: In HSE06 these atoms have left their sites in the clean stack, by up to 3.0 Å: in charge +5, +4 and +3, In40 and O138; in charge +2, O138. The energies and levels of such a charge include that rearrangement. With the passivant: In charge +1 the atoms ended in different forms in HSE06 and r²SCAN, so part of their difference is one of structure. With the passivant: In HSE06's charge +5, +4 and +3 the stack has rebonded well beyond the defect, and an atom over 5 Å away has moved by over 1 Å. Its energy and levels include that rearrangement. With the passivant: In HSE06 the far atoms' potential fits the model of charge +5 poorly, so its correction is less sure.", "r²SCAN": 1.43}]}, {"quantity": "the level +5/+4 with the passivant, in eV over the valence edge of the material that each member names", "methods_and_checks": [{"for": ["25%: a vacancy of O, with amorphous InGa₃Zn₂O₈", "75%: a vacancy of O, with amorphous In₃GaZn₂O₈"], "about": "Plane-wave PAW DFT, with waves that fade out about a cutoff of 510 eV and end at 561, the one k-point (¼, ¼, ¼) and 0.01 eV of Gaussian smearing. The meta-GGA r²SCAN and the screened hybrid HSE06 each relaxed all the atoms, at a fixed lattice. The learned potential PET-MAD proposed the forms. Each defect is in its lowest held charge, and a group such as OH is whole unless a note says otherwise. A layer's band edges are calculated apart, in the same functional on a k-mesh, and lined up by the potential at its inner atoms. They are the bulk material's, and lack a thin layer's confinement, though a monolayer's are those of the lone sheet. A crystal's have r²SCAN's shift from spin–orbit coupling, which nothing else has, and a glass's lie in the tails of its bands. Against 10 measured activation energies of H₂'s reaction with dangling bonds and of the H's loss, with zero-point terms, HSE06 was 0.35 eV off on average (16% of their size). That missed our marks, but beat predicting no change between like cases. The others' mean misses were: HISS 0.36 eV (17%), r²SCAN 0.39 eV (18%). At the Si and Ge of a channel, its barriers counted from H₂ in the gas were on average 0.33 eV too low (21%), and its energies to free an H atom 0.48 eV too high (18%). Some of the measured barriers count from H₂ dissolved in the oxide, which could move that first error by 0.1 eV (6%) either way. Those are all in Si, SiGe, SiC or SiO₂, and no other material's, passivant's or step's energy was checked. r²SCAN's anharmonic X–H stretches were on average 2.6% from 12 measured ones, some of them on free surfaces. That failed our check, as it did no better between like cases than predicting no change. Against 10 measured levels of dangling bonds at Si and SiC under SiO₂, HSE06 was 0.58 eV off on average (28% of the gap). That failed our check, as it did no better between like cases than predicting no change. On Si its +1/0 levels were on average 0.31 eV too low (28%), and its 0/−1 levels 0.13 eV too high (12%). On SiC those of a C adatom over a second-layer C, which may not be the measured centre, were 2.01 eV too high (62%). Against 46 measured levels of main-group defects in bulk crystals, placed in the middle of such stacks' channels, HSE06 gave a value for 43, and was 0.13 eV off on average (7% of the gap). That missed our marks, but beat predicting no change between like cases. Against 24 measured levels of transition metals placed likewise, HSE06 was 0.18 eV off on average (13% of the gap). That passed our check. Against 9 measured levels in insulators, which are less surely assigned, HSE06 gave a value for 7, and was 0.54 eV off on average (8% of the insulator's calculated gap), mostly too low. That missed our marks, but beat predicting no change between like cases. Against 36 measured valence offsets at insulators, HSE06 was 0.73 eV off on average (36% of their size), mostly too low. That missed our marks, but beat predicting no change between like cases. HSE06's isotropic hyperfine couplings were a median of 22% from 9 measured ones. That missed our marks, but beat predicting no change between like cases."}, {"for": ["50%: a vacancy of O, with amorphous InGaZnO₄"], "about": "Plane-wave PAW DFT, with waves that fade out about a cutoff of 510 eV and end at 561, the one k-point (¼, ¼, ¼) and 0.01 eV of Gaussian smearing. The meta-GGA r²SCAN and the screened hybrid HSE06 each relaxed all the atoms, at a fixed lattice. The learned potential PET-MAD proposed the forms. Each defect is in its lowest held charge, and a group such as OH is whole unless a note says otherwise. A layer's band edges are calculated apart, in the same functional on a k-mesh, and lined up by the potential at its inner atoms. They are the bulk material's, and lack a thin layer's confinement, though a monolayer's are those of the lone sheet. A crystal's have r²SCAN's shift from spin–orbit coupling, which nothing else has, and a glass's lie in the tails of its bands. Against 10 measured activation energies of H₂'s reaction with dangling bonds and of the H's loss, with zero-point terms, HSE06 was 0.35 eV off on average (16% of their size). That missed our marks, but beat predicting no change between like cases. The others' mean misses were: HISS 0.36 eV (17%), r²SCAN 0.39 eV (18%). At the Si and Ge of a channel, its barriers counted from H₂ in the gas were on average 0.33 eV too low (21%), and its energies to free an H atom 0.48 eV too high (18%). Some of the measured barriers count from H₂ dissolved in the oxide, which could move that first error by 0.1 eV (6%) either way. Those are all in Si, SiGe, SiC or SiO₂, and no other material's, passivant's or step's energy was checked. r²SCAN's anharmonic X–H stretches were on average 2.6% from 12 measured ones, some of them on free surfaces. That failed our check, as it did no better between like cases than predicting no change. Against 10 measured levels of dangling bonds at Si and SiC under SiO₂, HSE06 was 0.58 eV off on average (28% of the gap). That failed our check, as it did no better between like cases than predicting no change. On Si its +1/0 levels were on average 0.31 eV too low (28%), and its 0/−1 levels 0.13 eV too high (12%). On SiC those of a C adatom over a second-layer C, which may not be the measured centre, were 2.01 eV too high (62%). Against 46 measured levels of main-group defects in bulk crystals, placed in the middle of such stacks' channels, HSE06 gave a value for 43, and was 0.13 eV off on average (7% of the gap). That missed our marks, but beat predicting no change between like cases. Against 24 measured levels of transition metals placed likewise, HSE06 was 0.18 eV off on average (13% of the gap). That passed our check. Against 9 measured levels in insulators, which are less surely assigned, HSE06 gave a value for 7, and was 0.54 eV off on average (8% of the insulator's calculated gap), mostly too low. That missed our marks, but beat predicting no change between like cases. Against 36 measured valence offsets at insulators, HSE06 was 0.73 eV off on average (36% of their size), mostly too low. That missed our marks, but beat predicting no change between like cases. HSE06's isotropic hyperfine couplings were a median of 22% from 9 measured ones. That missed our marks, but beat predicting no change between like cases. For amorphous Al₂O₃ on amorphous InGaZnO₄, the HSE06 barrier for holes from amorphous InGaZnO₄ into amorphous Al₂O₃, as a mean over its interfaces, is 1.21 eV (127%) under one laboratory's measurement, and has the opposite sign, so which side's band edge is the higher is probably wrong here."}], "members": [{"member": "25%: a vacancy of O, with amorphous InGa₃Zn₂O₈", "note": "In HSE06's charge +4 the passivant has left the vacancy's neighbours, and bonds only to O103. That charge's energies and levels are those of the open vacancy with the passivant beside it. In HSE06's charge +3 and +2 the passivated vacancy has moved or spread, by the test that the bare one has. Such a charge's energies and levels include that rearrangement. Bare: In charge +2 and +1 the atoms ended in different forms in HSE06 and r²SCAN, so part of their difference is one of structure. Bare: In HSE06's charge +2 the stack has rebonded well beyond the defect, and an atom over 5 Å away has moved by over 1 Å. Its energy and levels include that rearrangement. With the passivant: In HSE06 these atoms have left their sites in the clean stack, by up to 2.9 Å: in charge +5, N271 and Zn60; in charge +4, Zn60 and O83; in charge +3 and +2, N271 and O83. The energies and levels of such a charge include that rearrangement. With the passivant: In HSE06's charge +5 and +4 the stack has rebonded well beyond the defect, and an atom over 5 Å away has moved by over 1 Å. Its energy and levels include that rearrangement. With the passivant: In HSE06 the far atoms' potential fits the model of charge +5, +4 and +3 poorly, so its correction is less sure.", "HSE06": 1.45, "HISS": 1.87, "TASK": 0.45, "r²SCAN": 0.48}, {"member": "50%: a vacancy of O, with amorphous InGaZnO₄", "note": "In HSE06's charge +4 and +3 the passivated vacancy has moved or spread, by the test that the bare one has. Such a charge's energies and levels include that rearrangement. Bare: In r²SCAN charge +2 lies 0.78 eV lower, by its relaxation alone, once the defect has moved to a site nearby, which isn't counted here. With the passivant: In HSE06 these atoms have left their sites in the clean stack, by up to 3.0 Å: in charge +5 and +4, Zn60, O81 and O140; in charge +3, N271 and O81; in charge +2 and +1, O81. The energies and levels of such a charge include that rearrangement. With the passivant: In HSE06's charge +5 and +4 the stack has rebonded well beyond the defect, and an atom over 5 Å away has moved by over 1 Å. Its energy and levels include that rearrangement. ", "TASK": 0.8}, {"member": "75%: a vacancy of O, with amorphous In₃GaZn₂O₈", "note": "Bare: In HSE06's charge +2 every held start rebonded, so that the defect left the site at which it was made, or spread into the glass. A level to a charge that stayed includes that rearrangement, which needn't be undone when the carrier returns. With the passivant: In HSE06 these atoms have left their sites in the clean stack, by up to 3.0 Å: in charge +5, +4 and +3, In40 and O138; in charge +2, O138. The energies and levels of such a charge include that rearrangement. With the passivant: In charge +1 the atoms ended in different forms in HSE06 and r²SCAN, so part of their difference is one of structure. With the passivant: In HSE06's charge +5, +4 and +3 the stack has rebonded well beyond the defect, and an atom over 5 Å away has moved by over 1 Å. Its energy and levels include that rearrangement. With the passivant: In HSE06 the far atoms' potential fits the model of charge +5 poorly, so its correction is less sure.", "HSE06": 1.14, "HISS": 1.48, "TASK": 0.49, "r²SCAN": 0.47}]}, {"quantity": "the level +4/+3 with the passivant, in eV over the valence edge of the material that each member names", "methods_and_checks": [{"for": ["25%: a vacancy of O, with amorphous InGa₃Zn₂O₈", "75%: a vacancy of O, with amorphous In₃GaZn₂O₈"], "about": "Plane-wave PAW DFT, with waves that fade out about a cutoff of 510 eV and end at 561, the one k-point (¼, ¼, ¼) and 0.01 eV of Gaussian smearing. The meta-GGA r²SCAN and the screened hybrid HSE06 each relaxed all the atoms, at a fixed lattice. The learned potential PET-MAD proposed the forms. Each defect is in its lowest held charge, and a group such as OH is whole unless a note says otherwise. A layer's band edges are calculated apart, in the same functional on a k-mesh, and lined up by the potential at its inner atoms. They are the bulk material's, and lack a thin layer's confinement, though a monolayer's are those of the lone sheet. A crystal's have r²SCAN's shift from spin–orbit coupling, which nothing else has, and a glass's lie in the tails of its bands. Against 10 measured activation energies of H₂'s reaction with dangling bonds and of the H's loss, with zero-point terms, HSE06 was 0.35 eV off on average (16% of their size). That missed our marks, but beat predicting no change between like cases. The others' mean misses were: HISS 0.36 eV (17%), r²SCAN 0.39 eV (18%). At the Si and Ge of a channel, its barriers counted from H₂ in the gas were on average 0.33 eV too low (21%), and its energies to free an H atom 0.48 eV too high (18%). Some of the measured barriers count from H₂ dissolved in the oxide, which could move that first error by 0.1 eV (6%) either way. Those are all in Si, SiGe, SiC or SiO₂, and no other material's, passivant's or step's energy was checked. r²SCAN's anharmonic X–H stretches were on average 2.6% from 12 measured ones, some of them on free surfaces. That failed our check, as it did no better between like cases than predicting no change. Against 10 measured levels of dangling bonds at Si and SiC under SiO₂, HSE06 was 0.58 eV off on average (28% of the gap). That failed our check, as it did no better between like cases than predicting no change. On Si its +1/0 levels were on average 0.31 eV too low (28%), and its 0/−1 levels 0.13 eV too high (12%). On SiC those of a C adatom over a second-layer C, which may not be the measured centre, were 2.01 eV too high (62%). Against 46 measured levels of main-group defects in bulk crystals, placed in the middle of such stacks' channels, HSE06 gave a value for 43, and was 0.13 eV off on average (7% of the gap). That missed our marks, but beat predicting no change between like cases. Against 24 measured levels of transition metals placed likewise, HSE06 was 0.18 eV off on average (13% of the gap). That passed our check. Against 9 measured levels in insulators, which are less surely assigned, HSE06 gave a value for 7, and was 0.54 eV off on average (8% of the insulator's calculated gap), mostly too low. That missed our marks, but beat predicting no change between like cases. Against 36 measured valence offsets at insulators, HSE06 was 0.73 eV off on average (36% of their size), mostly too low. That missed our marks, but beat predicting no change between like cases. HSE06's isotropic hyperfine couplings were a median of 22% from 9 measured ones. That missed our marks, but beat predicting no change between like cases."}, {"for": ["50%: a vacancy of O, with amorphous InGaZnO₄"], "about": "Plane-wave PAW DFT, with waves that fade out about a cutoff of 510 eV and end at 561, the one k-point (¼, ¼, ¼) and 0.01 eV of Gaussian smearing. The meta-GGA r²SCAN and the screened hybrid HSE06 each relaxed all the atoms, at a fixed lattice. The learned potential PET-MAD proposed the forms. Each defect is in its lowest held charge, and a group such as OH is whole unless a note says otherwise. A layer's band edges are calculated apart, in the same functional on a k-mesh, and lined up by the potential at its inner atoms. They are the bulk material's, and lack a thin layer's confinement, though a monolayer's are those of the lone sheet. A crystal's have r²SCAN's shift from spin–orbit coupling, which nothing else has, and a glass's lie in the tails of its bands. Against 10 measured activation energies of H₂'s reaction with dangling bonds and of the H's loss, with zero-point terms, HSE06 was 0.35 eV off on average (16% of their size). That missed our marks, but beat predicting no change between like cases. The others' mean misses were: HISS 0.36 eV (17%), r²SCAN 0.39 eV (18%). At the Si and Ge of a channel, its barriers counted from H₂ in the gas were on average 0.33 eV too low (21%), and its energies to free an H atom 0.48 eV too high (18%). Some of the measured barriers count from H₂ dissolved in the oxide, which could move that first error by 0.1 eV (6%) either way. Those are all in Si, SiGe, SiC or SiO₂, and no other material's, passivant's or step's energy was checked. r²SCAN's anharmonic X–H stretches were on average 2.6% from 12 measured ones, some of them on free surfaces. That failed our check, as it did no better between like cases than predicting no change. Against 10 measured levels of dangling bonds at Si and SiC under SiO₂, HSE06 was 0.58 eV off on average (28% of the gap). That failed our check, as it did no better between like cases than predicting no change. On Si its +1/0 levels were on average 0.31 eV too low (28%), and its 0/−1 levels 0.13 eV too high (12%). On SiC those of a C adatom over a second-layer C, which may not be the measured centre, were 2.01 eV too high (62%). Against 46 measured levels of main-group defects in bulk crystals, placed in the middle of such stacks' channels, HSE06 gave a value for 43, and was 0.13 eV off on average (7% of the gap). That missed our marks, but beat predicting no change between like cases. Against 24 measured levels of transition metals placed likewise, HSE06 was 0.18 eV off on average (13% of the gap). That passed our check. Against 9 measured levels in insulators, which are less surely assigned, HSE06 gave a value for 7, and was 0.54 eV off on average (8% of the insulator's calculated gap), mostly too low. That missed our marks, but beat predicting no change between like cases. Against 36 measured valence offsets at insulators, HSE06 was 0.73 eV off on average (36% of their size), mostly too low. That missed our marks, but beat predicting no change between like cases. HSE06's isotropic hyperfine couplings were a median of 22% from 9 measured ones. That missed our marks, but beat predicting no change between like cases. For amorphous Al₂O₃ on amorphous InGaZnO₄, the HSE06 barrier for holes from amorphous InGaZnO₄ into amorphous Al₂O₃, as a mean over its interfaces, is 1.21 eV (127%) under one laboratory's measurement, and has the opposite sign, so which side's band edge is the higher is probably wrong here."}], "members": [{"member": "25%: a vacancy of O, with amorphous InGa₃Zn₂O₈", "note": "In HSE06 these two charges are never the lowest together. In HSE06's charge +4 the passivant has left the vacancy's neighbours, and bonds only to O103. That charge's energies and levels are those of the open vacancy with the passivant beside it. In HSE06's charge +3 and +2 the passivated vacancy has moved or spread, by the test that the bare one has. Such a charge's energies and levels include that rearrangement. Bare: In charge +2 and +1 the atoms ended in different forms in HSE06 and r²SCAN, so part of their difference is one of structure. Bare: In HSE06's charge +2 the stack has rebonded well beyond the defect, and an atom over 5 Å away has moved by over 1 Å. Its energy and levels include that rearrangement. With the passivant: In HSE06 these atoms have left their sites in the clean stack, by up to 2.9 Å: in charge +5, N271 and Zn60; in charge +4, Zn60 and O83; in charge +3 and +2, N271 and O83. The energies and levels of such a charge include that rearrangement. With the passivant: In HSE06's charge +5 and +4 the stack has rebonded well beyond the defect, and an atom over 5 Å away has moved by over 1 Å. Its energy and levels include that rearrangement. With the passivant: In HSE06 the far atoms' potential fits the model of charge +5, +4 and +3 poorly, so its correction is less sure.", "HISS": 2.56, "TASK": 0.73, "r²SCAN": 1.02}, {"member": "50%: a vacancy of O, with amorphous InGaZnO₄", "note": "In HSE06 these two charges are never the lowest together. In HSE06's charge +4 and +3 the passivated vacancy has moved or spread, by the test that the bare one has. Such a charge's energies and levels include that rearrangement. Bare: In r²SCAN charge +2 lies 0.78 eV lower, by its relaxation alone, once the defect has moved to a site nearby, which isn't counted here. With the passivant: In HSE06 these atoms have left their sites in the clean stack, by up to 3.0 Å: in charge +5 and +4, Zn60, O81 and O140; in charge +3, N271 and O81; in charge +2 and +1, O81. The energies and levels of such a charge include that rearrangement. With the passivant: In HSE06's charge +5 and +4 the stack has rebonded well beyond the defect, and an atom over 5 Å away has moved by over 1 Å. Its energy and levels include that rearrangement. ", "HSE06": 2.73, "HISS": 3.24, "TASK": 1.22, "r²SCAN": 1.58}, {"member": "75%: a vacancy of O, with amorphous In₃GaZn₂O₈", "note": "In HSE06 these two charges are never the lowest together. Bare: In HSE06's charge +2 every held start rebonded, so that the defect left the site at which it was made, or spread into the glass. A level to a charge that stayed includes that rearrangement, which needn't be undone when the carrier returns. With the passivant: In HSE06 these atoms have left their sites in the clean stack, by up to 3.0 Å: in charge +5, +4 and +3, In40 and O138; in charge +2, O138. The energies and levels of such a charge include that rearrangement. With the passivant: In charge +1 the atoms ended in different forms in HSE06 and r²SCAN, so part of their difference is one of structure. With the passivant: In HSE06's charge +5, +4 and +3 the stack has rebonded well beyond the defect, and an atom over 5 Å away has moved by over 1 Å. Its energy and levels include that rearrangement. With the passivant: In HSE06 the far atoms' potential fits the model of charge +5 poorly, so its correction is less sure."}]}, {"quantity": "the level +3/+2 with the passivant, in eV over the valence edge of the material that each member names", "methods_and_checks": [{"for": ["25%: a vacancy of O, with amorphous InGa₃Zn₂O₈", "75%: a vacancy of O, with amorphous In₃GaZn₂O₈"], "about": "Plane-wave PAW DFT, with waves that fade out about a cutoff of 510 eV and end at 561, the one k-point (¼, ¼, ¼) and 0.01 eV of Gaussian smearing. The meta-GGA r²SCAN and the screened hybrid HSE06 each relaxed all the atoms, at a fixed lattice. The learned potential PET-MAD proposed the forms. Each defect is in its lowest held charge, and a group such as OH is whole unless a note says otherwise. A layer's band edges are calculated apart, in the same functional on a k-mesh, and lined up by the potential at its inner atoms. They are the bulk material's, and lack a thin layer's confinement, though a monolayer's are those of the lone sheet. A crystal's have r²SCAN's shift from spin–orbit coupling, which nothing else has, and a glass's lie in the tails of its bands. Against 10 measured activation energies of H₂'s reaction with dangling bonds and of the H's loss, with zero-point terms, HSE06 was 0.35 eV off on average (16% of their size). That missed our marks, but beat predicting no change between like cases. The others' mean misses were: HISS 0.36 eV (17%), r²SCAN 0.39 eV (18%). At the Si and Ge of a channel, its barriers counted from H₂ in the gas were on average 0.33 eV too low (21%), and its energies to free an H atom 0.48 eV too high (18%). Some of the measured barriers count from H₂ dissolved in the oxide, which could move that first error by 0.1 eV (6%) either way. Those are all in Si, SiGe, SiC or SiO₂, and no other material's, passivant's or step's energy was checked. r²SCAN's anharmonic X–H stretches were on average 2.6% from 12 measured ones, some of them on free surfaces. That failed our check, as it did no better between like cases than predicting no change. Against 10 measured levels of dangling bonds at Si and SiC under SiO₂, HSE06 was 0.58 eV off on average (28% of the gap). That failed our check, as it did no better between like cases than predicting no change. On Si its +1/0 levels were on average 0.31 eV too low (28%), and its 0/−1 levels 0.13 eV too high (12%). On SiC those of a C adatom over a second-layer C, which may not be the measured centre, were 2.01 eV too high (62%). Against 46 measured levels of main-group defects in bulk crystals, placed in the middle of such stacks' channels, HSE06 gave a value for 43, and was 0.13 eV off on average (7% of the gap). That missed our marks, but beat predicting no change between like cases. Against 24 measured levels of transition metals placed likewise, HSE06 was 0.18 eV off on average (13% of the gap). That passed our check. Against 9 measured levels in insulators, which are less surely assigned, HSE06 gave a value for 7, and was 0.54 eV off on average (8% of the insulator's calculated gap), mostly too low. That missed our marks, but beat predicting no change between like cases. Against 36 measured valence offsets at insulators, HSE06 was 0.73 eV off on average (36% of their size), mostly too low. That missed our marks, but beat predicting no change between like cases. HSE06's isotropic hyperfine couplings were a median of 22% from 9 measured ones. That missed our marks, but beat predicting no change between like cases."}, {"for": ["50%: a vacancy of O, with amorphous InGaZnO₄"], "about": "Plane-wave PAW DFT, with waves that fade out about a cutoff of 510 eV and end at 561, the one k-point (¼, ¼, ¼) and 0.01 eV of Gaussian smearing. The meta-GGA r²SCAN and the screened hybrid HSE06 each relaxed all the atoms, at a fixed lattice. The learned potential PET-MAD proposed the forms. Each defect is in its lowest held charge, and a group such as OH is whole unless a note says otherwise. A layer's band edges are calculated apart, in the same functional on a k-mesh, and lined up by the potential at its inner atoms. They are the bulk material's, and lack a thin layer's confinement, though a monolayer's are those of the lone sheet. A crystal's have r²SCAN's shift from spin–orbit coupling, which nothing else has, and a glass's lie in the tails of its bands. Against 10 measured activation energies of H₂'s reaction with dangling bonds and of the H's loss, with zero-point terms, HSE06 was 0.35 eV off on average (16% of their size). That missed our marks, but beat predicting no change between like cases. The others' mean misses were: HISS 0.36 eV (17%), r²SCAN 0.39 eV (18%). At the Si and Ge of a channel, its barriers counted from H₂ in the gas were on average 0.33 eV too low (21%), and its energies to free an H atom 0.48 eV too high (18%). Some of the measured barriers count from H₂ dissolved in the oxide, which could move that first error by 0.1 eV (6%) either way. Those are all in Si, SiGe, SiC or SiO₂, and no other material's, passivant's or step's energy was checked. r²SCAN's anharmonic X–H stretches were on average 2.6% from 12 measured ones, some of them on free surfaces. That failed our check, as it did no better between like cases than predicting no change. Against 10 measured levels of dangling bonds at Si and SiC under SiO₂, HSE06 was 0.58 eV off on average (28% of the gap). That failed our check, as it did no better between like cases than predicting no change. On Si its +1/0 levels were on average 0.31 eV too low (28%), and its 0/−1 levels 0.13 eV too high (12%). On SiC those of a C adatom over a second-layer C, which may not be the measured centre, were 2.01 eV too high (62%). Against 46 measured levels of main-group defects in bulk crystals, placed in the middle of such stacks' channels, HSE06 gave a value for 43, and was 0.13 eV off on average (7% of the gap). That missed our marks, but beat predicting no change between like cases. Against 24 measured levels of transition metals placed likewise, HSE06 was 0.18 eV off on average (13% of the gap). That passed our check. Against 9 measured levels in insulators, which are less surely assigned, HSE06 gave a value for 7, and was 0.54 eV off on average (8% of the insulator's calculated gap), mostly too low. That missed our marks, but beat predicting no change between like cases. Against 36 measured valence offsets at insulators, HSE06 was 0.73 eV off on average (36% of their size), mostly too low. That missed our marks, but beat predicting no change between like cases. HSE06's isotropic hyperfine couplings were a median of 22% from 9 measured ones. That missed our marks, but beat predicting no change between like cases. For amorphous Al₂O₃ on amorphous InGaZnO₄, the HSE06 barrier for holes from amorphous InGaZnO₄ into amorphous Al₂O₃, as a mean over its interfaces, is 1.21 eV (127%) under one laboratory's measurement, and has the opposite sign, so which side's band edge is the higher is probably wrong here."}], "members": [{"member": "25%: a vacancy of O, with amorphous InGa₃Zn₂O₈", "note": "In HSE06 these two charges are never the lowest together. In HSE06's charge +4 the passivant has left the vacancy's neighbours, and bonds only to O103. That charge's energies and levels are those of the open vacancy with the passivant beside it. In HSE06's charge +3 and +2 the passivated vacancy has moved or spread, by the test that the bare one has. Such a charge's energies and levels include that rearrangement. Bare: In charge +2 and +1 the atoms ended in different forms in HSE06 and r²SCAN, so part of their difference is one of structure. Bare: In HSE06's charge +2 the stack has rebonded well beyond the defect, and an atom over 5 Å away has moved by over 1 Å. Its energy and levels include that rearrangement. With the passivant: In HSE06 these atoms have left their sites in the clean stack, by up to 2.9 Å: in charge +5, N271 and Zn60; in charge +4, Zn60 and O83; in charge +3 and +2, N271 and O83. The energies and levels of such a charge include that rearrangement. With the passivant: In HSE06's charge +5 and +4 the stack has rebonded well beyond the defect, and an atom over 5 Å away has moved by over 1 Å. Its energy and levels include that rearrangement. With the passivant: In HSE06 the far atoms' potential fits the model of charge +5, +4 and +3 poorly, so its correction is less sure.", "HSE06": 1.71, "HISS": 2.31, "TASK": 0.81, "r²SCAN": 0.68}, {"member": "50%: a vacancy of O, with amorphous InGaZnO₄", "note": "In HSE06 these two charges are never the lowest together. In HSE06's charge +4 and +3 the passivated vacancy has moved or spread, by the test that the bare one has. Such a charge's energies and levels include that rearrangement. Bare: In r²SCAN charge +2 lies 0.78 eV lower, by its relaxation alone, once the defect has moved to a site nearby, which isn't counted here. With the passivant: In HSE06 these atoms have left their sites in the clean stack, by up to 3.0 Å: in charge +5 and +4, Zn60, O81 and O140; in charge +3, N271 and O81; in charge +2 and +1, O81. The energies and levels of such a charge include that rearrangement. With the passivant: In HSE06's charge +5 and +4 the stack has rebonded well beyond the defect, and an atom over 5 Å away has moved by over 1 Å. Its energy and levels include that rearrangement. ", "HSE06": 1.35, "HISS": 1.9, "TASK": 0.81, "r²SCAN": 0.46}, {"member": "75%: a vacancy of O, with amorphous In₃GaZn₂O₈", "note": "In HSE06 these two charges are never the lowest together. Bare: In HSE06's charge +2 every held start rebonded, so that the defect left the site at which it was made, or spread into the glass. A level to a charge that stayed includes that rearrangement, which needn't be undone when the carrier returns. With the passivant: In HSE06 these atoms have left their sites in the clean stack, by up to 3.0 Å: in charge +5, +4 and +3, In40 and O138; in charge +2, O138. The energies and levels of such a charge include that rearrangement. With the passivant: In charge +1 the atoms ended in different forms in HSE06 and r²SCAN, so part of their difference is one of structure. With the passivant: In HSE06's charge +5, +4 and +3 the stack has rebonded well beyond the defect, and an atom over 5 Å away has moved by over 1 Å. Its energy and levels include that rearrangement. With the passivant: In HSE06 the far atoms' potential fits the model of charge +5 poorly, so its correction is less sure."}]}, {"quantity": "the level +2/+1 with the passivant, in eV over the valence edge of the material that each member names", "methods_and_checks": [{"for": ["25%: a vacancy of O, with amorphous InGa₃Zn₂O₈", "75%: a vacancy of O, with amorphous In₃GaZn₂O₈"], "about": "Plane-wave PAW DFT, with waves that fade out about a cutoff of 510 eV and end at 561, the one k-point (¼, ¼, ¼) and 0.01 eV of Gaussian smearing. The meta-GGA r²SCAN and the screened hybrid HSE06 each relaxed all the atoms, at a fixed lattice. The learned potential PET-MAD proposed the forms. Each defect is in its lowest held charge, and a group such as OH is whole unless a note says otherwise. A layer's band edges are calculated apart, in the same functional on a k-mesh, and lined up by the potential at its inner atoms. They are the bulk material's, and lack a thin layer's confinement, though a monolayer's are those of the lone sheet. A crystal's have r²SCAN's shift from spin–orbit coupling, which nothing else has, and a glass's lie in the tails of its bands. Against 10 measured activation energies of H₂'s reaction with dangling bonds and of the H's loss, with zero-point terms, HSE06 was 0.35 eV off on average (16% of their size). That missed our marks, but beat predicting no change between like cases. The others' mean misses were: HISS 0.36 eV (17%), r²SCAN 0.39 eV (18%). At the Si and Ge of a channel, its barriers counted from H₂ in the gas were on average 0.33 eV too low (21%), and its energies to free an H atom 0.48 eV too high (18%). Some of the measured barriers count from H₂ dissolved in the oxide, which could move that first error by 0.1 eV (6%) either way. Those are all in Si, SiGe, SiC or SiO₂, and no other material's, passivant's or step's energy was checked. r²SCAN's anharmonic X–H stretches were on average 2.6% from 12 measured ones, some of them on free surfaces. That failed our check, as it did no better between like cases than predicting no change. Against 10 measured levels of dangling bonds at Si and SiC under SiO₂, HSE06 was 0.58 eV off on average (28% of the gap). That failed our check, as it did no better between like cases than predicting no change. On Si its +1/0 levels were on average 0.31 eV too low (28%), and its 0/−1 levels 0.13 eV too high (12%). On SiC those of a C adatom over a second-layer C, which may not be the measured centre, were 2.01 eV too high (62%). Against 46 measured levels of main-group defects in bulk crystals, placed in the middle of such stacks' channels, HSE06 gave a value for 43, and was 0.13 eV off on average (7% of the gap). That missed our marks, but beat predicting no change between like cases. Against 24 measured levels of transition metals placed likewise, HSE06 was 0.18 eV off on average (13% of the gap). That passed our check. Against 9 measured levels in insulators, which are less surely assigned, HSE06 gave a value for 7, and was 0.54 eV off on average (8% of the insulator's calculated gap), mostly too low. That missed our marks, but beat predicting no change between like cases. Against 36 measured valence offsets at insulators, HSE06 was 0.73 eV off on average (36% of their size), mostly too low. That missed our marks, but beat predicting no change between like cases. HSE06's isotropic hyperfine couplings were a median of 22% from 9 measured ones. That missed our marks, but beat predicting no change between like cases."}, {"for": ["50%: a vacancy of O, with amorphous InGaZnO₄"], "about": "Plane-wave PAW DFT, with waves that fade out about a cutoff of 510 eV and end at 561, the one k-point (¼, ¼, ¼) and 0.01 eV of Gaussian smearing. The meta-GGA r²SCAN and the screened hybrid HSE06 each relaxed all the atoms, at a fixed lattice. The learned potential PET-MAD proposed the forms. Each defect is in its lowest held charge, and a group such as OH is whole unless a note says otherwise. A layer's band edges are calculated apart, in the same functional on a k-mesh, and lined up by the potential at its inner atoms. They are the bulk material's, and lack a thin layer's confinement, though a monolayer's are those of the lone sheet. A crystal's have r²SCAN's shift from spin–orbit coupling, which nothing else has, and a glass's lie in the tails of its bands. Against 10 measured activation energies of H₂'s reaction with dangling bonds and of the H's loss, with zero-point terms, HSE06 was 0.35 eV off on average (16% of their size). That missed our marks, but beat predicting no change between like cases. The others' mean misses were: HISS 0.36 eV (17%), r²SCAN 0.39 eV (18%). At the Si and Ge of a channel, its barriers counted from H₂ in the gas were on average 0.33 eV too low (21%), and its energies to free an H atom 0.48 eV too high (18%). Some of the measured barriers count from H₂ dissolved in the oxide, which could move that first error by 0.1 eV (6%) either way. Those are all in Si, SiGe, SiC or SiO₂, and no other material's, passivant's or step's energy was checked. r²SCAN's anharmonic X–H stretches were on average 2.6% from 12 measured ones, some of them on free surfaces. That failed our check, as it did no better between like cases than predicting no change. Against 10 measured levels of dangling bonds at Si and SiC under SiO₂, HSE06 was 0.58 eV off on average (28% of the gap). That failed our check, as it did no better between like cases than predicting no change. On Si its +1/0 levels were on average 0.31 eV too low (28%), and its 0/−1 levels 0.13 eV too high (12%). On SiC those of a C adatom over a second-layer C, which may not be the measured centre, were 2.01 eV too high (62%). Against 46 measured levels of main-group defects in bulk crystals, placed in the middle of such stacks' channels, HSE06 gave a value for 43, and was 0.13 eV off on average (7% of the gap). That missed our marks, but beat predicting no change between like cases. Against 24 measured levels of transition metals placed likewise, HSE06 was 0.18 eV off on average (13% of the gap). That passed our check. Against 9 measured levels in insulators, which are less surely assigned, HSE06 gave a value for 7, and was 0.54 eV off on average (8% of the insulator's calculated gap), mostly too low. That missed our marks, but beat predicting no change between like cases. Against 36 measured valence offsets at insulators, HSE06 was 0.73 eV off on average (36% of their size), mostly too low. That missed our marks, but beat predicting no change between like cases. HSE06's isotropic hyperfine couplings were a median of 22% from 9 measured ones. That missed our marks, but beat predicting no change between like cases. For amorphous Al₂O₃ on amorphous InGaZnO₄, the HSE06 barrier for holes from amorphous InGaZnO₄ into amorphous Al₂O₃, as a mean over its interfaces, is 1.21 eV (127%) under one laboratory's measurement, and has the opposite sign, so which side's band edge is the higher is probably wrong here."}], "members": [{"member": "25%: a vacancy of O, with amorphous InGa₃Zn₂O₈", "note": "In HSE06 these two charges are never the lowest together. In HSE06's charge +4 the passivant has left the vacancy's neighbours, and bonds only to O103. That charge's energies and levels are those of the open vacancy with the passivant beside it. In HSE06's charge +3 and +2 the passivated vacancy has moved or spread, by the test that the bare one has. Such a charge's energies and levels include that rearrangement. Bare: In charge +2 and +1 the atoms ended in different forms in HSE06 and r²SCAN, so part of their difference is one of structure. Bare: In HSE06's charge +2 the stack has rebonded well beyond the defect, and an atom over 5 Å away has moved by over 1 Å. Its energy and levels include that rearrangement. With the passivant: In HSE06 these atoms have left their sites in the clean stack, by up to 2.9 Å: in charge +5, N271 and Zn60; in charge +4, Zn60 and O83; in charge +3 and +2, N271 and O83. The energies and levels of such a charge include that rearrangement. With the passivant: In HSE06's charge +5 and +4 the stack has rebonded well beyond the defect, and an atom over 5 Å away has moved by over 1 Å. Its energy and levels include that rearrangement. With the passivant: In HSE06 the far atoms' potential fits the model of charge +5, +4 and +3 poorly, so its correction is less sure.", "HSE06": 1.37, "HISS": 2.12, "TASK": 0.02, "r²SCAN": 0.34}, {"member": "50%: a vacancy of O, with amorphous InGaZnO₄", "note": "In HSE06 these two charges are never the lowest together. In HSE06's charge +4 and +3 the passivated vacancy has moved or spread, by the test that the bare one has. Such a charge's energies and levels include that rearrangement. Bare: In r²SCAN charge +2 lies 0.78 eV lower, by its relaxation alone, once the defect has moved to a site nearby, which isn't counted here. With the passivant: In HSE06 these atoms have left their sites in the clean stack, by up to 3.0 Å: in charge +5 and +4, Zn60, O81 and O140; in charge +3, N271 and O81; in charge +2 and +1, O81. The energies and levels of such a charge include that rearrangement. With the passivant: In HSE06's charge +5 and +4 the stack has rebonded well beyond the defect, and an atom over 5 Å away has moved by over 1 Å. Its energy and levels include that rearrangement. ", "HISS": 2.29, "TASK": 0.76, "r²SCAN": 0.78}, {"member": "75%: a vacancy of O, with amorphous In₃GaZn₂O₈", "note": "In HSE06 these two charges are never the lowest together. Bare: In HSE06's charge +2 every held start rebonded, so that the defect left the site at which it was made, or spread into the glass. A level to a charge that stayed includes that rearrangement, which needn't be undone when the carrier returns. With the passivant: In HSE06 these atoms have left their sites in the clean stack, by up to 3.0 Å: in charge +5, +4 and +3, In40 and O138; in charge +2, O138. The energies and levels of such a charge include that rearrangement. With the passivant: In charge +1 the atoms ended in different forms in HSE06 and r²SCAN, so part of their difference is one of structure. With the passivant: In HSE06's charge +5, +4 and +3 the stack has rebonded well beyond the defect, and an atom over 5 Å away has moved by over 1 Å. Its energy and levels include that rearrangement. With the passivant: In HSE06 the far atoms' potential fits the model of charge +5 poorly, so its correction is less sure.", "HSE06": 2.06, "HISS": 2.62, "r²SCAN": 1.17}]}, {"quantity": "the level +1/0 with the passivant, in eV over the valence edge of the material that each member names", "methods_and_checks": [{"for": ["25%: a vacancy of O, with amorphous InGa₃Zn₂O₈", "75%: a vacancy of O, with amorphous In₃GaZn₂O₈"], "about": "Plane-wave PAW DFT, with waves that fade out about a cutoff of 510 eV and end at 561, the one k-point (¼, ¼, ¼) and 0.01 eV of Gaussian smearing. The meta-GGA r²SCAN and the screened hybrid HSE06 each relaxed all the atoms, at a fixed lattice. The learned potential PET-MAD proposed the forms. Each defect is in its lowest held charge, and a group such as OH is whole unless a note says otherwise. A layer's band edges are calculated apart, in the same functional on a k-mesh, and lined up by the potential at its inner atoms. They are the bulk material's, and lack a thin layer's confinement, though a monolayer's are those of the lone sheet. A crystal's have r²SCAN's shift from spin–orbit coupling, which nothing else has, and a glass's lie in the tails of its bands. Against 10 measured activation energies of H₂'s reaction with dangling bonds and of the H's loss, with zero-point terms, HSE06 was 0.35 eV off on average (16% of their size). That missed our marks, but beat predicting no change between like cases. The others' mean misses were: HISS 0.36 eV (17%), r²SCAN 0.39 eV (18%). At the Si and Ge of a channel, its barriers counted from H₂ in the gas were on average 0.33 eV too low (21%), and its energies to free an H atom 0.48 eV too high (18%). Some of the measured barriers count from H₂ dissolved in the oxide, which could move that first error by 0.1 eV (6%) either way. Those are all in Si, SiGe, SiC or SiO₂, and no other material's, passivant's or step's energy was checked. r²SCAN's anharmonic X–H stretches were on average 2.6% from 12 measured ones, some of them on free surfaces. That failed our check, as it did no better between like cases than predicting no change. Against 10 measured levels of dangling bonds at Si and SiC under SiO₂, HSE06 was 0.58 eV off on average (28% of the gap). That failed our check, as it did no better between like cases than predicting no change. On Si its +1/0 levels were on average 0.31 eV too low (28%), and its 0/−1 levels 0.13 eV too high (12%). On SiC those of a C adatom over a second-layer C, which may not be the measured centre, were 2.01 eV too high (62%). Against 46 measured levels of main-group defects in bulk crystals, placed in the middle of such stacks' channels, HSE06 gave a value for 43, and was 0.13 eV off on average (7% of the gap). That missed our marks, but beat predicting no change between like cases. Against 24 measured levels of transition metals placed likewise, HSE06 was 0.18 eV off on average (13% of the gap). That passed our check. Against 9 measured levels in insulators, which are less surely assigned, HSE06 gave a value for 7, and was 0.54 eV off on average (8% of the insulator's calculated gap), mostly too low. That missed our marks, but beat predicting no change between like cases. Against 36 measured valence offsets at insulators, HSE06 was 0.73 eV off on average (36% of their size), mostly too low. That missed our marks, but beat predicting no change between like cases. HSE06's isotropic hyperfine couplings were a median of 22% from 9 measured ones. That missed our marks, but beat predicting no change between like cases."}, {"for": ["50%: a vacancy of O, with amorphous InGaZnO₄"], "about": "Plane-wave PAW DFT, with waves that fade out about a cutoff of 510 eV and end at 561, the one k-point (¼, ¼, ¼) and 0.01 eV of Gaussian smearing. The meta-GGA r²SCAN and the screened hybrid HSE06 each relaxed all the atoms, at a fixed lattice. The learned potential PET-MAD proposed the forms. Each defect is in its lowest held charge, and a group such as OH is whole unless a note says otherwise. A layer's band edges are calculated apart, in the same functional on a k-mesh, and lined up by the potential at its inner atoms. They are the bulk material's, and lack a thin layer's confinement, though a monolayer's are those of the lone sheet. A crystal's have r²SCAN's shift from spin–orbit coupling, which nothing else has, and a glass's lie in the tails of its bands. Against 10 measured activation energies of H₂'s reaction with dangling bonds and of the H's loss, with zero-point terms, HSE06 was 0.35 eV off on average (16% of their size). That missed our marks, but beat predicting no change between like cases. The others' mean misses were: HISS 0.36 eV (17%), r²SCAN 0.39 eV (18%). At the Si and Ge of a channel, its barriers counted from H₂ in the gas were on average 0.33 eV too low (21%), and its energies to free an H atom 0.48 eV too high (18%). Some of the measured barriers count from H₂ dissolved in the oxide, which could move that first error by 0.1 eV (6%) either way. Those are all in Si, SiGe, SiC or SiO₂, and no other material's, passivant's or step's energy was checked. r²SCAN's anharmonic X–H stretches were on average 2.6% from 12 measured ones, some of them on free surfaces. That failed our check, as it did no better between like cases than predicting no change. Against 10 measured levels of dangling bonds at Si and SiC under SiO₂, HSE06 was 0.58 eV off on average (28% of the gap). That failed our check, as it did no better between like cases than predicting no change. On Si its +1/0 levels were on average 0.31 eV too low (28%), and its 0/−1 levels 0.13 eV too high (12%). On SiC those of a C adatom over a second-layer C, which may not be the measured centre, were 2.01 eV too high (62%). Against 46 measured levels of main-group defects in bulk crystals, placed in the middle of such stacks' channels, HSE06 gave a value for 43, and was 0.13 eV off on average (7% of the gap). That missed our marks, but beat predicting no change between like cases. Against 24 measured levels of transition metals placed likewise, HSE06 was 0.18 eV off on average (13% of the gap). That passed our check. Against 9 measured levels in insulators, which are less surely assigned, HSE06 gave a value for 7, and was 0.54 eV off on average (8% of the insulator's calculated gap), mostly too low. That missed our marks, but beat predicting no change between like cases. Against 36 measured valence offsets at insulators, HSE06 was 0.73 eV off on average (36% of their size), mostly too low. That missed our marks, but beat predicting no change between like cases. HSE06's isotropic hyperfine couplings were a median of 22% from 9 measured ones. That missed our marks, but beat predicting no change between like cases. For amorphous Al₂O₃ on amorphous InGaZnO₄, the HSE06 barrier for holes from amorphous InGaZnO₄ into amorphous Al₂O₃, as a mean over its interfaces, is 1.21 eV (127%) under one laboratory's measurement, and has the opposite sign, so which side's band edge is the higher is probably wrong here."}], "members": [{"member": "25%: a vacancy of O, with amorphous InGa₃Zn₂O₈", "note": "In HSE06 these two charges are never the lowest together. In HSE06's charge +4 the passivant has left the vacancy's neighbours, and bonds only to O103. That charge's energies and levels are those of the open vacancy with the passivant beside it. In HSE06's charge +3 and +2 the passivated vacancy has moved or spread, by the test that the bare one has. Such a charge's energies and levels include that rearrangement. Bare: In charge +2 and +1 the atoms ended in different forms in HSE06 and r²SCAN, so part of their difference is one of structure. Bare: In HSE06's charge +2 the stack has rebonded well beyond the defect, and an atom over 5 Å away has moved by over 1 Å. Its energy and levels include that rearrangement. With the passivant: In HSE06 these atoms have left their sites in the clean stack, by up to 2.9 Å: in charge +5, N271 and Zn60; in charge +4, Zn60 and O83; in charge +3 and +2, N271 and O83. The energies and levels of such a charge include that rearrangement. With the passivant: In HSE06's charge +5 and +4 the stack has rebonded well beyond the defect, and an atom over 5 Å away has moved by over 1 Å. Its energy and levels include that rearrangement. With the passivant: In HSE06 the far atoms' potential fits the model of charge +5, +4 and +3 poorly, so its correction is less sure.", "HSE06": 2.82, "HISS": 3.22, "r²SCAN": 1.69}, {"member": "50%: a vacancy of O, with amorphous InGaZnO₄", "note": "In HSE06 these two charges are never the lowest together. In HSE06's charge +4 and +3 the passivated vacancy has moved or spread, by the test that the bare one has. Such a charge's energies and levels include that rearrangement. Bare: In r²SCAN charge +2 lies 0.78 eV lower, by its relaxation alone, once the defect has moved to a site nearby, which isn't counted here. With the passivant: In HSE06 these atoms have left their sites in the clean stack, by up to 3.0 Å: in charge +5 and +4, Zn60, O81 and O140; in charge +3, N271 and O81; in charge +2 and +1, O81. The energies and levels of such a charge include that rearrangement. With the passivant: In HSE06's charge +5 and +4 the stack has rebonded well beyond the defect, and an atom over 5 Å away has moved by over 1 Å. Its energy and levels include that rearrangement. ", "HSE06": 2.09, "HISS": 2.55, "TASK": 0.61, "r²SCAN": 0.92}, {"member": "75%: a vacancy of O, with amorphous In₃GaZn₂O₈", "note": "In HSE06 these two charges are never the lowest together. Bare: In HSE06's charge +2 every held start rebonded, so that the defect left the site at which it was made, or spread into the glass. A level to a charge that stayed includes that rearrangement, which needn't be undone when the carrier returns. With the passivant: In HSE06 these atoms have left their sites in the clean stack, by up to 3.0 Å: in charge +5, +4 and +3, In40 and O138; in charge +2, O138. The energies and levels of such a charge include that rearrangement. With the passivant: In charge +1 the atoms ended in different forms in HSE06 and r²SCAN, so part of their difference is one of structure. With the passivant: In HSE06's charge +5, +4 and +3 the stack has rebonded well beyond the defect, and an atom over 5 Å away has moved by over 1 Å. Its energy and levels include that rearrangement. With the passivant: In HSE06 the far atoms' potential fits the model of charge +5 poorly, so its correction is less sure.", "HISS": 1.47, "TASK": -0.22, "r²SCAN": -0.01}]}, {"quantity": "the level 0/−1 with the passivant, in eV over the valence edge of the material that each member names", "methods_and_checks": [{"for": ["25%: a vacancy of O, with amorphous InGa₃Zn₂O₈", "75%: a vacancy of O, with amorphous In₃GaZn₂O₈"], "about": "Plane-wave PAW DFT, with waves that fade out about a cutoff of 510 eV and end at 561, the one k-point (¼, ¼, ¼) and 0.01 eV of Gaussian smearing. The meta-GGA r²SCAN and the screened hybrid HSE06 each relaxed all the atoms, at a fixed lattice. The learned potential PET-MAD proposed the forms. Each defect is in its lowest held charge, and a group such as OH is whole unless a note says otherwise. A layer's band edges are calculated apart, in the same functional on a k-mesh, and lined up by the potential at its inner atoms. They are the bulk material's, and lack a thin layer's confinement, though a monolayer's are those of the lone sheet. A crystal's have r²SCAN's shift from spin–orbit coupling, which nothing else has, and a glass's lie in the tails of its bands. Against 10 measured activation energies of H₂'s reaction with dangling bonds and of the H's loss, with zero-point terms, HSE06 was 0.35 eV off on average (16% of their size). That missed our marks, but beat predicting no change between like cases. The others' mean misses were: HISS 0.36 eV (17%), r²SCAN 0.39 eV (18%). At the Si and Ge of a channel, its barriers counted from H₂ in the gas were on average 0.33 eV too low (21%), and its energies to free an H atom 0.48 eV too high (18%). Some of the measured barriers count from H₂ dissolved in the oxide, which could move that first error by 0.1 eV (6%) either way. Those are all in Si, SiGe, SiC or SiO₂, and no other material's, passivant's or step's energy was checked. r²SCAN's anharmonic X–H stretches were on average 2.6% from 12 measured ones, some of them on free surfaces. That failed our check, as it did no better between like cases than predicting no change. Against 10 measured levels of dangling bonds at Si and SiC under SiO₂, HSE06 was 0.58 eV off on average (28% of the gap). That failed our check, as it did no better between like cases than predicting no change. On Si its +1/0 levels were on average 0.31 eV too low (28%), and its 0/−1 levels 0.13 eV too high (12%). On SiC those of a C adatom over a second-layer C, which may not be the measured centre, were 2.01 eV too high (62%). Against 46 measured levels of main-group defects in bulk crystals, placed in the middle of such stacks' channels, HSE06 gave a value for 43, and was 0.13 eV off on average (7% of the gap). That missed our marks, but beat predicting no change between like cases. Against 24 measured levels of transition metals placed likewise, HSE06 was 0.18 eV off on average (13% of the gap). That passed our check. Against 9 measured levels in insulators, which are less surely assigned, HSE06 gave a value for 7, and was 0.54 eV off on average (8% of the insulator's calculated gap), mostly too low. That missed our marks, but beat predicting no change between like cases. Against 36 measured valence offsets at insulators, HSE06 was 0.73 eV off on average (36% of their size), mostly too low. That missed our marks, but beat predicting no change between like cases. HSE06's isotropic hyperfine couplings were a median of 22% from 9 measured ones. That missed our marks, but beat predicting no change between like cases."}, {"for": ["50%: a vacancy of O, with amorphous InGaZnO₄"], "about": "Plane-wave PAW DFT, with waves that fade out about a cutoff of 510 eV and end at 561, the one k-point (¼, ¼, ¼) and 0.01 eV of Gaussian smearing. The meta-GGA r²SCAN and the screened hybrid HSE06 each relaxed all the atoms, at a fixed lattice. The learned potential PET-MAD proposed the forms. Each defect is in its lowest held charge, and a group such as OH is whole unless a note says otherwise. A layer's band edges are calculated apart, in the same functional on a k-mesh, and lined up by the potential at its inner atoms. They are the bulk material's, and lack a thin layer's confinement, though a monolayer's are those of the lone sheet. A crystal's have r²SCAN's shift from spin–orbit coupling, which nothing else has, and a glass's lie in the tails of its bands. Against 10 measured activation energies of H₂'s reaction with dangling bonds and of the H's loss, with zero-point terms, HSE06 was 0.35 eV off on average (16% of their size). That missed our marks, but beat predicting no change between like cases. The others' mean misses were: HISS 0.36 eV (17%), r²SCAN 0.39 eV (18%). At the Si and Ge of a channel, its barriers counted from H₂ in the gas were on average 0.33 eV too low (21%), and its energies to free an H atom 0.48 eV too high (18%). Some of the measured barriers count from H₂ dissolved in the oxide, which could move that first error by 0.1 eV (6%) either way. Those are all in Si, SiGe, SiC or SiO₂, and no other material's, passivant's or step's energy was checked. r²SCAN's anharmonic X–H stretches were on average 2.6% from 12 measured ones, some of them on free surfaces. That failed our check, as it did no better between like cases than predicting no change. Against 10 measured levels of dangling bonds at Si and SiC under SiO₂, HSE06 was 0.58 eV off on average (28% of the gap). That failed our check, as it did no better between like cases than predicting no change. On Si its +1/0 levels were on average 0.31 eV too low (28%), and its 0/−1 levels 0.13 eV too high (12%). On SiC those of a C adatom over a second-layer C, which may not be the measured centre, were 2.01 eV too high (62%). Against 46 measured levels of main-group defects in bulk crystals, placed in the middle of such stacks' channels, HSE06 gave a value for 43, and was 0.13 eV off on average (7% of the gap). That missed our marks, but beat predicting no change between like cases. Against 24 measured levels of transition metals placed likewise, HSE06 was 0.18 eV off on average (13% of the gap). That passed our check. Against 9 measured levels in insulators, which are less surely assigned, HSE06 gave a value for 7, and was 0.54 eV off on average (8% of the insulator's calculated gap), mostly too low. That missed our marks, but beat predicting no change between like cases. Against 36 measured valence offsets at insulators, HSE06 was 0.73 eV off on average (36% of their size), mostly too low. That missed our marks, but beat predicting no change between like cases. HSE06's isotropic hyperfine couplings were a median of 22% from 9 measured ones. That missed our marks, but beat predicting no change between like cases. For amorphous Al₂O₃ on amorphous InGaZnO₄, the HSE06 barrier for holes from amorphous InGaZnO₄ into amorphous Al₂O₃, as a mean over its interfaces, is 1.21 eV (127%) under one laboratory's measurement, and has the opposite sign, so which side's band edge is the higher is probably wrong here."}], "members": [{"member": "25%: a vacancy of O, with amorphous InGa₃Zn₂O₈", "note": "In HSE06 these two charges are never the lowest together. In HSE06's charge +4 the passivant has left the vacancy's neighbours, and bonds only to O103. That charge's energies and levels are those of the open vacancy with the passivant beside it. In HSE06's charge +3 and +2 the passivated vacancy has moved or spread, by the test that the bare one has. Such a charge's energies and levels include that rearrangement. Bare: In charge +2 and +1 the atoms ended in different forms in HSE06 and r²SCAN, so part of their difference is one of structure. Bare: In HSE06's charge +2 the stack has rebonded well beyond the defect, and an atom over 5 Å away has moved by over 1 Å. Its energy and levels include that rearrangement. With the passivant: In HSE06 these atoms have left their sites in the clean stack, by up to 2.9 Å: in charge +5, N271 and Zn60; in charge +4, Zn60 and O83; in charge +3 and +2, N271 and O83. The energies and levels of such a charge include that rearrangement. With the passivant: In HSE06's charge +5 and +4 the stack has rebonded well beyond the defect, and an atom over 5 Å away has moved by over 1 Å. Its energy and levels include that rearrangement. With the passivant: In HSE06 the far atoms' potential fits the model of charge +5, +4 and +3 poorly, so its correction is less sure.", "HSE06": 2.06, "HISS": 2.8, "r²SCAN": 1.15}, {"member": "50%: a vacancy of O, with amorphous InGaZnO₄", "note": "In HSE06 these two charges are never the lowest together. In HSE06's charge +4 and +3 the passivated vacancy has moved or spread, by the test that the bare one has. Such a charge's energies and levels include that rearrangement. Bare: In r²SCAN charge +2 lies 0.78 eV lower, by its relaxation alone, once the defect has moved to a site nearby, which isn't counted here. With the passivant: In HSE06 these atoms have left their sites in the clean stack, by up to 3.0 Å: in charge +5 and +4, Zn60, O81 and O140; in charge +3, N271 and O81; in charge +2 and +1, O81. The energies and levels of such a charge include that rearrangement. With the passivant: In HSE06's charge +5 and +4 the stack has rebonded well beyond the defect, and an atom over 5 Å away has moved by over 1 Å. Its energy and levels include that rearrangement. ", "HSE06": 1.73, "HISS": 2.39, "TASK": 0.81, "r²SCAN": 0.93}, {"member": "75%: a vacancy of O, with amorphous In₃GaZn₂O₈", "note": "In HSE06 these two charges are never the lowest together. Bare: In HSE06's charge +2 every held start rebonded, so that the defect left the site at which it was made, or spread into the glass. A level to a charge that stayed includes that rearrangement, which needn't be undone when the carrier returns. With the passivant: In HSE06 these atoms have left their sites in the clean stack, by up to 3.0 Å: in charge +5, +4 and +3, In40 and O138; in charge +2, O138. The energies and levels of such a charge include that rearrangement. With the passivant: In charge +1 the atoms ended in different forms in HSE06 and r²SCAN, so part of their difference is one of structure. With the passivant: In HSE06's charge +5, +4 and +3 the stack has rebonded well beyond the defect, and an atom over 5 Å away has moved by over 1 Å. Its energy and levels include that rearrangement. With the passivant: In HSE06 the far atoms' potential fits the model of charge +5 poorly, so its correction is less sure.", "HSE06": 1.5, "HISS": 2.03, "TASK": 0.67, "r²SCAN": 0.78}]}, {"quantity": "the level +4/−1 with the passivant, in eV over the valence edge of the material that each member names", "methods_and_checks": [{"for": ["50%: a vacancy of O, with amorphous InGaZnO₄"], "about": "Plane-wave PAW DFT, with waves that fade out about a cutoff of 510 eV and end at 561, the one k-point (¼, ¼, ¼) and 0.01 eV of Gaussian smearing. The meta-GGA r²SCAN and the screened hybrid HSE06 each relaxed all the atoms, at a fixed lattice. The learned potential PET-MAD proposed the forms. Each defect is in its lowest held charge, and a group such as OH is whole unless a note says otherwise. A layer's band edges are calculated apart, in the same functional on a k-mesh, and lined up by the potential at its inner atoms. They are the bulk material's, and lack a thin layer's confinement, though a monolayer's are those of the lone sheet. A crystal's have r²SCAN's shift from spin–orbit coupling, which nothing else has, and a glass's lie in the tails of its bands. Against 10 measured activation energies of H₂'s reaction with dangling bonds and of the H's loss, with zero-point terms, HSE06 was 0.35 eV off on average (16% of their size). That missed our marks, but beat predicting no change between like cases. The others' mean misses were: HISS 0.36 eV (17%), r²SCAN 0.39 eV (18%). At the Si and Ge of a channel, its barriers counted from H₂ in the gas were on average 0.33 eV too low (21%), and its energies to free an H atom 0.48 eV too high (18%). Some of the measured barriers count from H₂ dissolved in the oxide, which could move that first error by 0.1 eV (6%) either way. Those are all in Si, SiGe, SiC or SiO₂, and no other material's, passivant's or step's energy was checked. r²SCAN's anharmonic X–H stretches were on average 2.6% from 12 measured ones, some of them on free surfaces. That failed our check, as it did no better between like cases than predicting no change. Against 10 measured levels of dangling bonds at Si and SiC under SiO₂, HSE06 was 0.58 eV off on average (28% of the gap). That failed our check, as it did no better between like cases than predicting no change. On Si its +1/0 levels were on average 0.31 eV too low (28%), and its 0/−1 levels 0.13 eV too high (12%). On SiC those of a C adatom over a second-layer C, which may not be the measured centre, were 2.01 eV too high (62%). Against 46 measured levels of main-group defects in bulk crystals, placed in the middle of such stacks' channels, HSE06 gave a value for 43, and was 0.13 eV off on average (7% of the gap). That missed our marks, but beat predicting no change between like cases. Against 24 measured levels of transition metals placed likewise, HSE06 was 0.18 eV off on average (13% of the gap). That passed our check. Against 9 measured levels in insulators, which are less surely assigned, HSE06 gave a value for 7, and was 0.54 eV off on average (8% of the insulator's calculated gap), mostly too low. That missed our marks, but beat predicting no change between like cases. Against 36 measured valence offsets at insulators, HSE06 was 0.73 eV off on average (36% of their size), mostly too low. That missed our marks, but beat predicting no change between like cases. HSE06's isotropic hyperfine couplings were a median of 22% from 9 measured ones. That missed our marks, but beat predicting no change between like cases. For amorphous Al₂O₃ on amorphous InGaZnO₄, the HSE06 barrier for holes from amorphous InGaZnO₄ into amorphous Al₂O₃, as a mean over its interfaces, is 1.21 eV (127%) under one laboratory's measurement, and has the opposite sign, so which side's band edge is the higher is probably wrong here."}, {"for": ["75%: a vacancy of O, with amorphous In₃GaZn₂O₈"], "about": "Plane-wave PAW DFT, with waves that fade out about a cutoff of 510 eV and end at 561, the one k-point (¼, ¼, ¼) and 0.01 eV of Gaussian smearing. The meta-GGA r²SCAN and the screened hybrid HSE06 each relaxed all the atoms, at a fixed lattice. The learned potential PET-MAD proposed the forms. Each defect is in its lowest held charge, and a group such as OH is whole unless a note says otherwise. A layer's band edges are calculated apart, in the same functional on a k-mesh, and lined up by the potential at its inner atoms. They are the bulk material's, and lack a thin layer's confinement, though a monolayer's are those of the lone sheet. A crystal's have r²SCAN's shift from spin–orbit coupling, which nothing else has, and a glass's lie in the tails of its bands. Against 10 measured activation energies of H₂'s reaction with dangling bonds and of the H's loss, with zero-point terms, HSE06 was 0.35 eV off on average (16% of their size). That missed our marks, but beat predicting no change between like cases. The others' mean misses were: HISS 0.36 eV (17%), r²SCAN 0.39 eV (18%). At the Si and Ge of a channel, its barriers counted from H₂ in the gas were on average 0.33 eV too low (21%), and its energies to free an H atom 0.48 eV too high (18%). Some of the measured barriers count from H₂ dissolved in the oxide, which could move that first error by 0.1 eV (6%) either way. Those are all in Si, SiGe, SiC or SiO₂, and no other material's, passivant's or step's energy was checked. r²SCAN's anharmonic X–H stretches were on average 2.6% from 12 measured ones, some of them on free surfaces. That failed our check, as it did no better between like cases than predicting no change. Against 10 measured levels of dangling bonds at Si and SiC under SiO₂, HSE06 was 0.58 eV off on average (28% of the gap). That failed our check, as it did no better between like cases than predicting no change. On Si its +1/0 levels were on average 0.31 eV too low (28%), and its 0/−1 levels 0.13 eV too high (12%). On SiC those of a C adatom over a second-layer C, which may not be the measured centre, were 2.01 eV too high (62%). Against 46 measured levels of main-group defects in bulk crystals, placed in the middle of such stacks' channels, HSE06 gave a value for 43, and was 0.13 eV off on average (7% of the gap). That missed our marks, but beat predicting no change between like cases. Against 24 measured levels of transition metals placed likewise, HSE06 was 0.18 eV off on average (13% of the gap). That passed our check. Against 9 measured levels in insulators, which are less surely assigned, HSE06 gave a value for 7, and was 0.54 eV off on average (8% of the insulator's calculated gap), mostly too low. That missed our marks, but beat predicting no change between like cases. Against 36 measured valence offsets at insulators, HSE06 was 0.73 eV off on average (36% of their size), mostly too low. That missed our marks, but beat predicting no change between like cases. HSE06's isotropic hyperfine couplings were a median of 22% from 9 measured ones. That missed our marks, but beat predicting no change between like cases."}], "members": [{"member": "50%: a vacancy of O, with amorphous InGaZnO₄", "note": "In HSE06's charge +4 and +3 the passivated vacancy has moved or spread, by the test that the bare one has. Such a charge's energies and levels include that rearrangement. Bare: In r²SCAN charge +2 lies 0.78 eV lower, by its relaxation alone, once the defect has moved to a site nearby, which isn't counted here. With the passivant: In HSE06 these atoms have left their sites in the clean stack, by up to 3.0 Å: in charge +5 and +4, Zn60, O81 and O140; in charge +3, N271 and O81; in charge +2 and +1, O81. The energies and levels of such a charge include that rearrangement. With the passivant: In HSE06's charge +5 and +4 the stack has rebonded well beyond the defect, and an atom over 5 Å away has moved by over 1 Å. Its energy and levels include that rearrangement. ", "HSE06": 1.91, "HISS": 2.47, "TASK": 0.84, "r²SCAN": 0.93}, {"member": "75%: a vacancy of O, with amorphous In₃GaZn₂O₈", "note": "Bare: In HSE06's charge +2 every held start rebonded, so that the defect left the site at which it was made, or spread into the glass. A level to a charge that stayed includes that rearrangement, which needn't be undone when the carrier returns. With the passivant: In HSE06 these atoms have left their sites in the clean stack, by up to 3.0 Å: in charge +5, +4 and +3, In40 and O138; in charge +2, O138. The energies and levels of such a charge include that rearrangement. With the passivant: In charge +1 the atoms ended in different forms in HSE06 and r²SCAN, so part of their difference is one of structure. With the passivant: In HSE06's charge +5, +4 and +3 the stack has rebonded well beyond the defect, and an atom over 5 Å away has moved by over 1 Å. Its energy and levels include that rearrangement. With the passivant: In HSE06 the far atoms' potential fits the model of charge +5 poorly, so its correction is less sure.", "HSE06": 1.72, "HISS": 2.23, "TASK": 0.69}]}]}